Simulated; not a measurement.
{"step": "CHCHCHC* → CHCHC* + CH*", "face": "tetragonal MoSi₂(110)", "about": "Part of a network of reactions for the thermal atomic layer deposition of MoSi2 on itself. The slab was cut from the crystal at rev-vdW-DF2's lattice (a = 3.215, c = 7.867 Å), and is 6.8 Å thick, with its lowest 50% of atoms held and Mo and Si outermost. In rev-vdW-DF2 its surface energy is 8% above that of the lowest face that was tried, (112), at chemical potentials midway between those of the film's equilibria with its two neighbouring solids. In rev-vdW-DF2's tests of this slab with Cl, CO and an adatom, a finer k-mesh than the energies' moved an energy of adsorption by up to 0.005 eV (0.2%), a wider cell (where the site was the same) by 0.007 eV (0.3%), and more held layers by 0.04 eV (2.1%), where the percentages are of those energies' mean size. The film is taken to be this form of the crystal, though it may grow in another, or be amorphous.", "method": "Plane-wave PAW DFT in our DFT code. rev-vdW-DF2 made the structures and vibrations, from starts that learned potentials proposed, and r²SCAN+rVV10, optB88-vdW and RPBE are single points on those structures. optB88-vdW is close kin to rev-vdW-DF2, so their agreement shows little, and RPBE has no dispersion, so it binds large fragments too weakly. A star marks what is adsorbed. Each fragment is alone in its cell on a clean face, where a film that grows is crowded and rough. Energies are electronic, with no zero-point energy unless they say so. The slab is Mo28Si56, with its lowest 42 atoms held, in a cell of 1.25 nm² by 22.5 Å, with a dipole correction. Its k-mesh is 2×2 shifted for structures and 3×3 for energies, which are extrapolated from a Gaussian smearing of 0.2 eV. Each energy had a search for lower electronic states. rev-vdW-DF2's also tested for a magnet, and the other methods have spin only where it found one. Wavenumbers are with the slab held still, so by the reduced mass the stretch of a bond to one of its atoms is too low, by up to about half where that atom is much the lighter. Reactants and products are each at their lowest found, and apart, from runs that aren't among those timed here. Atoms count as bonded within 1.22 times the sum of their covalent radii plus 0.1 Å, and hollows of different stacking aren't told apart.", "search": "The learned potential PET-MAD began 18 scans and 40 guesses with the bonds half made, and refined the lowest, which it also tried at 24 other places. Another learned potential climbed from 32 copies of the lowest tops. DFT tried 3 of the lowest paths, and a lower one may exist. Moves between sites and conformers are taken to be faster than the step. One calculator jumped between all these structures, which is the likely cause of any warning on its trajectory's energy.", "known_errors": ["Against 15 barriers of small molecules on Ru, Rh, Ir and NiAl, derived from measurements (three are those of functionals that match molecular beams, one of them RPBE), the mean absolute error was 0.41 eV (46% of the mean size) in rev-vdW-DF2, 0.50 (55%) in r²SCAN+rVV10, 0.35 (39%) in optB88-vdW and 0.16 (18%) in RPBE. On average rev-vdW-DF2 put the 7 from the gas 0.56 eV (77%) too low, the 5 splittings on the surface 0.29 eV (31%) too low and the 3 recombinations 0.28 eV (22%) too high. In rev-vdW-DF2, 29 differences between them of over 0.2 eV (0.87 on average) were 58% off, and 86% had the right sign. So rev-vdW-DF2 missed our pass mark (0.2 eV and 25%, with differences under 50% off and 85% right in sign). RPBE met it. Trends between faces are barely tested. No measured case had a halogen, a precursor or a large ligand, or was on Mo or a silicide.", "A random 162 steps were searched again on PET-MAD alone, about three times as hard and from another seed. In rev-vdW-DF2 its top was over 0.1 eV lower (about 14% of a typical barrier) in 24, and that much higher in 11. Only 10 of the lower ones were converged saddles that lead to the products, and those were at most 0.5 eV lower.", "As a test of the program alone, VASP made r²SCAN+rVV10 single points on the same structures for 1099 steps of smaller fragments without spin. Its barriers differed from our DFT code's by a mean 0.004 eV (0.6% of their mean size), and by at most 0.03."], "outcome": "The top is a saddle that was converged on DFT's forces, with a negative curvature along its mode. DFT relaxations from its two sides gave the structures before and after it. Those could stop at 0.05 eV/Å, so either may be a shelf and no true minimum.", "top_above_the_reactants_eV": {"rev-vdW-DF2": 1.37, "r²SCAN+rVV10": 1.45, "optB88-vdW": 1.41, "RPBE": 1.44, "range": "0.08 eV, 6% of their mean size (0.08 eV without RPBE)"}, "reaction_energy_eV": {"rev-vdW-DF2": -0.82, "r²SCAN+rVV10": -1.01, "optB88-vdW": -0.83, "RPBE": -0.74, "range": "0.27 eV, 32% of their mean size (0.19 eV without RPBE)", "signs": "agree"}, "rates": {"about": "By transition-state theory, at kT/h over the highest in free energy of the top and the two sides, with no tunnelling, diffusion or count of equivalent paths. Where two fragments meet, a constant is per site, and is to be multiplied by both coverages. The adsorbate's atoms vibrate harmonically on a rigid slab, with imaginary modes and those under 50 cm⁻¹ raised to that, which understates the entropy of what is loosely bound.", "°C": [200, 300, 400], "forward": {"rev-vdW-DF2_zero_point_change_to_the_top_eV": -0.12, "rev-vdW-DF2_prefactor_over_the_top_at_300_°C_per_s": "1.1e+13", "log10_rate_constant_per_s": {"rev-vdW-DF2": [-0.4, 2.1, 3.8], "r²SCAN+rVV10": [-1.2, 1.4, 3.2], "optB88-vdW": [-0.8, 1.7, 3.5], "RPBE": [-1.1, 1.5, 3.3], "range": [0.8, 0.7, 0.6], "range_without_RPBE": [0.8, 0.7, 0.6]}}, "backward": {"rev-vdW-DF2_zero_point_change_to_the_top_eV": -0.05, "rev-vdW-DF2_prefactor_over_the_top_at_300_°C_per_s": "1.3e+13", "log10_rate_constant_per_s": {"rev-vdW-DF2": [-9.8, -5.7, -2.9], "r²SCAN+rVV10": [-12.6, -8.0, -4.8], "optB88-vdW": [-10.2, -6.1, -3.2], "RPBE": [-9.7, -5.6, -2.8], "range": [2.9, 2.4, 2.0], "range_without_RPBE": [2.8, 2.3, 1.9]}}}, "in_rev-vdW-DF2": {"apart": {"CHCHCHC*": "C to 2 Mo and 2 Si; C to 1 Mo (×2); C to 1 Mo and 1 Si", "CH*": "C to 2 Mo and 2 Si", "CHCHC*": "C to 2 Mo and 2 Si; C to 1 Mo; C to 1 Mo and 1 Si"}, "along_the_path": {"before": {"eV_against_the_top_on_the_structures_mesh": -1.29, "parting_C4–C6_Å": 1.45, "bonded": "C to 2 Mo and 2 Si; C to 1 Mo; C to 1 Mo and 1 Si"}, "top": {"eV_against_the_top_on_the_structures_mesh": 0.0, "parting_C4–C6_Å": 2.14, "bonded": "C to 2 Mo and 2 Si; C to 1 Mo; C to 1 Mo and 1 Si (×2)"}, "after": {"eV_against_the_top_on_the_structures_mesh": -1.58, "parting_C4–C6_Å": 3.05, "bonded": "C to 2 Mo and 2 Si (×2); C to 1 Mo; C to 1 Mo and 1 Si"}}, "at_the_top": {"bonds_to_the_slab_Å": {"C1–Si(s)": [1.85, 1.86], "C1–Mo(s)": [2.34, 2.56], "C2–Mo(s)": [2.31], "C4–Si(s)": [2.03], "C4–Mo(s)": [2.27], "C6–Si(s)": [1.95], "C6–Mo(s)": [2.0]}, "own_bonds_Å": {"C1–C2": 1.46, "C2–H3": 1.1, "C2–C4": 1.42, "C4–H5": 1.1, "C6–H7": 1.1}, "bader_charge_e": -3.15, "bader_charges_e": {"C1": -1.64, "C2": -0.08, "H3": 0.05, "C4": -0.61, "H5": 0.05, "C6": -0.98, "H7": 0.07}, "work_function_eV": {"clean": 4.45, "with_it": 4.24}, "d_band_centre_of_the_bonded_atoms_when_clean_eV": -0.11, "largest_move_of_a_slab_atom_Å": 0.38, "wavenumbers_cm-1": "329i 229 254 294 399 422 464 561 610 637 750 793 848 908 1028 1134 1201 1305 3009 3021 3035", "structure_Å": "C1 0.00 0.00 0.89; C2 0.90 -0.49 1.92; H3 0.53 -1.05 2.79; C4 2.29 -0.28 1.73; H5 2.99 -0.65 2.49; C6 2.87 1.76 1.49; H7 3.41 1.76 2.45; Si(s) -1.19 -1.14 0.04; Si(s) 0.70 1.31 -0.22; Mo(s) 1.55 -1.48 -0.05; Mo(s) -1.81 1.53 -0.08; Si(s) 3.35 0.43 0.15; Mo(s) 2.46 3.01 -0.02"}}, "run_times": ["a search for a fragment's poses with the learned potential PET-MAD (91 atoms): 650 s on 16 vCPUs (AMD EPYC).", "a search for a step's saddles with the learned potential PET-MAD (91 atoms): 996 s on 16 vCPUs (AMD EPYC).", "rev-vdW-DF2 search for a saddle and its ends in our DFT code, with the learned potential PET-MAD choosing the steps, 2 runs (91 atoms): 461 to 1,990 s each on 16 vCPUs (AMD EPYC, Intel Xeon).", "rev-vdW-DF2 relaxation of a slab in our DFT code (84 atoms): 23 s on 16 vCPUs (AMD EPYC).", "rev-vdW-DF2 single point on a slab in our DFT code, with a search for lower electronic states, 3 runs (84 to 91 atoms): 35 to 450 s each on 16 vCPUs (AMD EPYC, Intel Xeon).", "r²SCAN+rVV10 single point on a slab in our DFT code, with a search for lower electronic states, 2 runs (84 to 91 atoms): 181 to 251 s each on 16 vCPUs (AMD EPYC, Intel Xeon).", "optB88-vdW single point on a slab in our DFT code, with a search for lower electronic states, 2 runs (84 to 91 atoms): 63 to 150 s each on 16 vCPUs (Intel Xeon).", "RPBE single point on a slab in our DFT code, with a search for lower electronic states, 2 runs (84 to 91 atoms): 50 to 101 s each on 16 vCPUs (AMD EPYC, Intel Xeon).", "searches for saddles and their ends with a learned potential, and not DFT (91 atoms): 20 s on one shared H100.", "rev-vdW-DF2 force constants of an adsorbate by finite differences in our DFT code, 2 runs (91 atoms): 414 to 776 s each on 16 vCPUs (AMD EPYC, Intel Xeon)."]}